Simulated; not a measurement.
{"formula": "C13H9N3O5", "space_group": "P2_1", "property": "orbital make-up of the electronic states", "method": {"name": "r²SCAN+rVV10, with Löwdin's projections of the states", "program": "our DFT code", "known_error": "In our tests on 61 crystals, our DFT code and VASP agreed within 0.05 eV on a centre and 1 point on a share nine times in ten, but another choice of orbitals often changes a share by 10 to 60% of itself, and typically moves a centre by 0.1 eV, or by 0.3 for an early metal's d and 0.7 for a metal's p."}, "notes": ["Our DFT code projects the states on free atoms' orbitals, made orthogonal by Löwdin's method, and our own script averages over energy, so counts and shares are approximate.", "A shell's centre is the mean energy of the middle 80% of its filled states, over all its element's atoms, and its marks are the means around their 10% and 90% points. Its count includes its share of the bonds, so a formally empty shell has one too.", "What a shell has below the lowest energy that is counted, as in the 2s bands of N, O and F, is left out, so its count can be short.", "Energies are from the valence-band top, and states are counted down to −12 eV. A shell may have gaps between its marks, so its centre is a mean and needn't be a level. Weight in a distant band can pull a mark far out, and the centre too.", "The shares of the highest filled and the lowest empty state are means over any states that are degenerate with them. Those within 0.3 eV can differ, since a flatter band nearby can outweigh that state.", "The rest of the states lies in shells that aren't named, such as most elements' outer s, or in no orbital, as between the atoms.", "The remaining notes are on the crystal's structure and ground state.", "In a crystal of molecules, the gap in r²SCAN+rVV10 was typically 35 to 45% narrower than by G₀W₀ in our tests."], "structure": {"cell": {"a": 3.709, "b": 21.18, "c": 7.24, "beta": 89.81}, "sites": [["C", "2a", -0.0033, 0, 0.4594], ["C", "2a", 0.062, 0.9655, 0.7756], ["C", "2a", 0.112, 0.5203, 0.1631], ["C", "2a", 0.1157, 0.9557, 0.5866], ["C", "2a", 0.1784, 0.5534, 0.4753], ["C", "2a", 0.2075, 0.9229, 0.9222], ["C", "2a", 0.237, 0.5644, 0.2885], ["C", "2a", 0.228, 0.2163, 0.8261], ["C", "2a", 0.2862, 0.2752, 0.748], ["C", "2a", 0.3386, 0.2074, 0.007], ["C", "2a", 0.4429, 0.8153, 0.9779], ["C", "2a", 0.4476, 0.3252, 0.84], ["C", "2a", 0.4988, 0.7561, 0.8959], ["H", "2a", 0.041, 0.9932, 0.3129], ["H", "2a", 0.1482, 0.5276, 0.0164], ["H", "2a", 0.1013, 0.1794, 0.7461], ["H", "2a", 0.1998, 0.8483, 0.7433], ["H", "2a", 0.2618, 0.9149, 0.5363], ["H", "2a", 0.299, 0.1624, 0.075], ["H", "2a", 0.3774, 0.6064, 0.2436], ["H", "2a", 0.4104, 0.748, 0.7556], ["H", "2a", 0.4809, 0.3703, 0.7738], ["O", "2a", 0.0403, 0.747, 0.5087], ["O", "2a", 0.2008, 0.5957, 0.7691], ["O", "2a", 0.2652, 0.3338, 0.478], ["O", "2a", 0.261, 0.9431, 0.0785], ["O", "2a", 0.5164, 0.6408, 0.5545], ["N", "2a", 0.1637, 0.2858, 0.5602], ["N", "2a", 0.2819, 0.8623, 0.8704], ["N", "2a", 0.3072, 0.6001, 0.609]], "relaxed_in": "r²SCAN+rVV10", "starting_structure": "a measured one from the Crystallography Open Database"}, "values": {"filled_shells": {"C 2p": {"electrons_per_atom": 2.7, "centre_eV": -4.72, "lower_mark_eV": -9.3, "upper_mark_eV": -1.0}, "H 1s": {"electrons_per_atom": 0.7, "centre_eV": -5.87, "lower_mark_eV": -9.7, "upper_mark_eV": -3.2}, "O 2p": {"electrons_per_atom": 4.4, "centre_eV": -3.45, "lower_mark_eV": -8.2, "upper_mark_eV": -1.0}, "N 2p": {"electrons_per_atom": 2.5, "centre_eV": -7.08, "lower_mark_eV": -9.6, "upper_mark_eV": -1.8}}, "shares_within_0.3_eV_of_the_valence_band_top_percent": {"C 2p": 64, "N 2p": 23, "O 2p": 12, "the rest": 1}, "shares_within_0.3_eV_of_the_conduction_band_bottom_percent": {"O 2p": 41, "C 2p": 31, "N 2p": 25, "the rest": 3}, "shares_of_the_highest_filled_state_percent": {"C 2p": 65, "N 2p": 22, "O 2p": 12, "the rest": 1}, "shares_of_the_lowest_empty_state_percent": {"O 2p": 41, "C 2p": 33, "N 2p": 24, "the rest": 2}}, "ground_state": {"method": "r²SCAN+rVV10", "program": "our DFT code", "energy_above_hull_meV_per_atom": 422, "magnetic_order": "none"}, "notes_on_the_results": {"notes": ["The remaining notes are on the crystal's structure and ground state.", "Its volume ends 9% smaller than in the measured structure from which it began. The calculation leaves out thermal and zero-point expansion."]}, "run_times": {"this_property": ["Our DFT code, r²SCAN+rVV10 single point with density of states (60 atoms, 84 k-points, 360-point k-mesh for the density of states): 2.5 min on 16 vCPUs (AMD EPYC)."]}}